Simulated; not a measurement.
{"formula": "AgCuHgSiS4", "space_group": "I-4", "property": "point defect", "of": {"defect": "N on S's site"}, "method": {"name": "r²SCAN supercell at one k-point, searched from several starting structures in PBEsol, corrected for its size, and set against HSE06's band edges", "program": "VASP 6.6.1, with our DFT code for the band edges and the permittivity, and pydefect 0.10.1 for the correction", "known_error": "Twenty-four acceptors' levels were 0.26 eV from measured ones on average, and mostly too deep, and localised holes were up to 0.8 eV too deep; formation energies were 0.5 eV off for Schottky and Frenkel pairs, nearly all in halides, and a like calculation of neutral oxygen vacancies was 0.8 eV off."}, "notes": ["Charges from +3 to −1 were calculated, in a supercell of 48 atoms whose images lie 10.3 Å apart. There, at one mean-value k-point, away from Γ, VASP relaxed 14 defect structures with PBEsol, and then, with r²SCAN, the best at each charge that the defect held. A relaxation stops, often at its first step in the second functional, once it is predicted to gain under 4 meV more in the first or 8 meV in the second, and that gain is counted. One that runs out of steps may have up to 50 meV left. The size correction (after Kumagai and Oba) uses a static permittivity of 10.4 to 15.5 by axis.", "N₂ is taken as no richer than at 1000 K and 1 bar, and all else is at 0 K.", "Only the nearest neighbours are listed, so longer bonds may be left out.", "The remaining notes are on the crystal's structure and ground state.", "r²SCAN puts Cu's and Ag's filled d levels too high, so such a compound's gap is typically 0.6 to 1.1 eV too narrow, and can close."], "caution": "Some of these results are doubtful; see the notes after them.", "structure": {"cell": {"a": 5.574, "c": 10.657}, "sites": [["Ag", "2a", 0, 0, 0], ["Cu", "2b", 0, 0, 0.5], ["Hg", "2c", 0, 0.5, 0.25], ["Si", "2d", 0, 0.5, 0.75], ["S", "8g", 0.197, 0.2662, 0.6277]], "relaxed_in": "r²SCAN", "starting_structure": "a calculated one from the Open Quantum Materials Database"}, "values": {"host_band_gap_eV": 1.46, "stable_charges": [0, -1], "further_charges_may_be_stable": true, "transition_levels": [{"charges": "0/-1", "above_valence_band_eV": 0.58, "below_conduction_band_eV": 0.88, "kind": "hole localised at the defect"}], "formation_energy_with_fermi_level_at_valence_band_top_eV": {"+1": 3.38, "0": 2.98, "-1": 3.56}, "formation_energy_with_fermi_level_in_mid_gap_eV": 2.82, "growth_for_these_energies": {"favours_the_defect": "most", "chemical_potentials_from_elements_at_0_K_eV": {"N": -1.22, "S": -0.48}, "in_equilibrium_with": ["the phases into which the crystal would decompose, in its place", "elemental Hg", "solid Cu₂HgSiS₄ from the Materials Project", "solid HgS from the Materials Project", "solid Si₃N₄ from the Materials Project", "solid Cu₃SiS₄ from Alexandria"]}, "unpaired_electrons": {"0": 1, "-1": 0}}, "ground_state": {"method": "r²SCAN", "program": "our DFT code", "energy_above_hull_meV_per_atom": 7, "magnetic_order": "none"}, "notes_on_the_results": {"notes": ["Aligned by the mean electrostatic potential, HSE06's valence-band top lies 0.65 eV below r²SCAN's, and its conduction-band bottom 0.19 eV above r²SCAN's, whose gap is 0.62 eV with the supercell's settings. These values leave out spin–orbit coupling, which narrows the ground state's gap by 0.03 eV. Unless it is said below, a deep level stays put while those edges move, so its depth changes by that edge's shift.", "At the level (0/−1) the hole is localised on a single Cu (one with 1 N and 3 S neighbours). Its energy is taken from the orbital that it empties, in the distorted cell with that orbital filled, since r²SCAN would spread it out, and moves with the valence-band top from r²SCAN to HSE06. In our tests holes that spread this far over their neighbours came out 0.2 to 0.3 eV too deep in a cell of the usual size. It isn't known whether the defect can turn positive, since no starting structure put a second hole into the first one's distortion.", "At a charge of −1, it has 1 Si at 1.68 Å, 1 Cu at 1.96 Å, 1 Hg at 2.23 Å and 1 Ag at 2.26 Å, where S had 1 Si at 2.15 Å, 1 Cu at 2.29 Å, 1 Ag at 2.53 Å and 1 Hg at 2.60 Å. At a charge of 0 the defect has the localised hole. 47% of its orbital is on one Cu, with 11% on one N and 11% on one Ag nearby. The Cu's bond to N, of 1.96 Å, shortens by 0.05 Å, and its 3 bonds to S, of 2.39 Å, change by between −0.06 and +0.30 Å. The Cu moves 0.32 Å relative to those neighbours.", "At a charge of +1 it or the atoms near it can rearrange, but the best such structure that was found misses being stable by 0.40 eV where it comes nearest: it has 1 Si at 1.72 Å, 1 S at 1.91 Å, 1 Cu at 1.97 Å and 1 Ag at 2.26 Å, where S had 1 Si at 2.15 Å, 1 Cu at 2.29 Å, 1 Ag at 2.53 Å and 1 Hg at 2.60 Å (of which 1 Hg is now 3.91 Å away), and lies 0.9 Å off the site.", "These energies put the crystal 7 meV per atom above its competing phases of other formulas, which is within the functional's error, so it is taken as level with them, which narrows the chemical potentials' range or fixes them.", "The following capture's numbers are only for information, and aren't settled, since the carrier is loosely trapped, and in GaN such a one's emission came out 0.8 eV too low. At a charge of 0 the defect can capture an electron from the conduction-band bottom, which frees 0.88 eV. The atoms then move, by 6.7 amu^½ Å in mass-weighted distance, and give 0.23 eV to phonons, so the emission peaks at 0.65 eV. Of that relaxation, 0.09 eV is the correction for the cell's size, mostly for the ions' polarisation beyond it. The motion and its forces are only those within the cell. By the forces that set off that motion, the phonons' mean energy is 41 meV, and so the Huang–Rhys factor is 5.5. That makes the band 0.23 eV wide at half its height in the cold, and 0.28 eV at 300 K. The two states' parabolas cross 0.47 eV up, which is the classical barrier to capture without light. Any error in HSE06's gap passes into these energies.", "These further numbers aren't settled. A state at a charge of +2 isn't counted, since this method can't put a further, loosely held hole on the same footing as the trapped first one. If it is counted, then by r²SCAN's own states, at +3, +2, +1, 0 and −1, without the trapped one, (+2/−1) lies 0.23 eV above the valence-band top."]}, "run_times": {"this_property": ["Our DFT code, r²SCAN single point (8 atoms, 4×4×4 k-mesh): 6 s on 4 vCPUs (AMD EPYC).", "Our DFT code, HSE06 single point with band energies (8 atoms, 5×5×5 k-mesh, bands at 2 k-points): 60 s on 16 vCPUs (AMD EPYC).", "Our DFT code, r²SCAN single point with band energies (8 atoms, 128 k-points, bands at 4 k-points): 11 s on 4 vCPUs (AMD EPYC).", "Our DFT code, r²SCAN DFPT Γ-point phonons, permittivity and Born charges with their ground state (8 atoms, 245 k-points, 980-point k-mesh for the density and further k-points of its own for the field's response): 62 s on 16 vCPUs (AMD EPYC).", "pydefect, finite-size charge corrections, 19 runs: 2 to 4 s each on 4 vCPUs, summing to 42 s.", "Its runs, timed or not, include those on the perfect crystal, and any on an element, but not those behind its hull of competing phases."]}}